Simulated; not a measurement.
{"fragment": "Nb(N(CH3)2)3", "formula": "NbC6H18N3", "face": "NbSi₂(10-12)", "about": "Part of a network of reactions for the thermal atomic layer deposition of NbSi2 on itself. The slab was cut from the crystal at rev-vdW-DF2's lattice (a = 4.810, c = 6.607 Å), and is 7.6 Å thick, with its lowest 52% of atoms held and Si outermost. In rev-vdW-DF2 it had the lowest surface energy, by only 1 to 3%, of 24 endings of 6 low-index faces that aren't polar, each in its smallest cell, at chemical potentials midway between those of the film's equilibria with its two neighbouring solids. In rev-vdW-DF2's tests of this slab with Cl, CO and an adatom, a finer k-mesh than the energies' moved an energy of adsorption by up to 0.006 eV (0.5%), a wider cell (where the site was the same) by 0.01 eV (1.0%), and more held layers by 0.03 eV (2.5%), where the percentages are of those energies' mean size.", "method": "Plane-wave PAW DFT. rev-vdW-DF2 made the structures and vibrations, from starts that learned potentials proposed, and r²SCAN+rVV10, optB88-vdW and RPBE are single points on those structures. optB88-vdW is close kin to rev-vdW-DF2, so their agreement shows little, and RPBE has no dispersion, so it binds large fragments too weakly. A star marks what is adsorbed. Each fragment is alone in its cell on a clean face, where a film that grows is crowded and rough. Energies are electronic, with no zero-point energy unless they say so. The slab is Nb36Si80, with its lowest 60 atoms held, in a cell of 2.05 nm² by 25 Å, with a dipole correction. Its k-mesh is 2×2 shifted for structures and 2×2 shifted for energies, which are extrapolated from a Gaussian smearing of 0.2 eV. Each energy had a search for lower electronic states. rev-vdW-DF2's also tested for a magnet, and the other methods have spin only where it found one. Free molecules and solids were relaxed in rev-vdW-DF2 too, in cells and meshes of their own, and each method has one cutoff for them and the slab. Atoms count as bonded within 1.22 times the sum of their covalent radii plus 0.1 Å, and hollows of different stacking aren't told apart. Wavenumbers are with the slab held still, so by the reduced mass the stretch of a bond to one of its atoms is too low, by up to about half where that atom is much the lighter.", "search": "The learned potential PET-MAD relaxed 112 starts, which were made by docking it at random sites. It then tried 96 changes to the lowest. Another learned potential relaxed 144 more starts. DFT relaxed 4 of the proposed structures.", "known_errors": ["Against 9 binding energies of H, O and small molecules on Ru, Rh and Ir, derived from measurements, the mean absolute error was 0.33 eV (29% of the mean size) in rev-vdW-DF2, 0.49 (43%) in r²SCAN+rVV10, 0.33 (29%) in optB88-vdW and 0.29 (25%) in RPBE. In rev-vdW-DF2, all of them were too strong. RPBE's error is mostly that of NH₃ and two alkanes, which it binds too weakly or not at all. In rev-vdW-DF2, 7 differences between them of over 0.2 eV (0.61 on average) were 25% off, and 100% had the right sign. So rev-vdW-DF2 missed our pass mark (0.2 eV and 25%, with differences under 50% off and 85% right in sign). Trends between faces are barely tested. No measured case had a halogen, a precursor or a large ligand, or was on Mo or a compound.", "In all 26 whole reactions that were checked against tabulated enthalpies (of metal halides, carbonyls and RuO₄), all four methods put the way from the gaseous precursor to the film too far uphill, by a mean 1.6 to 1.9 eV a molecule (47% to 57% of the mean size). Their spread doesn't show this error, and how it's shared among the steps is unknown.", "A random 75 early fragments were searched again, about three times as hard and from another seed. In rev-vdW-DF2 that found a state over 0.1 eV lower (3% of a mean formation energy) in 6 of them, by at most 0.8 eV. The larger ones among them had had about 50 to 65 starts on PET-MAD, where later ones have 112."], "first_starts_that_became_something_else_on_PET-MAD": {"Nb(N(CH3)2)2* + N(CH3)2*": 2}, "formation_energy_eV": {"reaction": "Nb(solid) + 6 CH4(g) + 3 NH3(g) → Nb(N(CH3)2)3* + 7.5 H2(g)", "rev-vdW-DF2": 2.42, "r²SCAN+rVV10": 2.83, "optB88-vdW": 2.21, "RPBE": 5.47, "range": "3.26 eV, 101% of their mean size (0.62 eV without RPBE)", "signs": "agree"}, "in_rev-vdW-DF2": {"bonded": "Nb to 2 Nb and 5 Si; N to 1 Si (×2)", "bonds_to_the_slab_Å": {"Nb1–Si(s)": [2.54, 2.69, 2.79, 2.79, 2.83], "Nb1–Nb(s)": [3.22, 3.3], "N15–Si(s)": [1.82], "N24–Si(s)": [1.82]}, "own_bonds_Å": {"Nb1–N6": 2.04, "C2–N6": 1.46, "N6–C7": 1.46, "Nb1–N15": 2.58, "C11–N15": 1.48, "N15–C16": 1.47, "Nb1–N24": 2.54, "C20–N24": 1.48, "N24–C25": 1.47}, "bader_charge_e": -0.44, "bader_charges_e": {"Nb1": 1.37, "C2": 0.33, "N6": -1.07, "C7": 0.34, "C11": 0.3, "N15": -1.37, "C16": 0.31, "C20": 0.3, "N24": -1.37, "C25": 0.31}, "work_function_eV": {"clean": 4.98, "with_it": 4.05}, "d_band_centre_of_the_bonded_atoms_when_clean_eV": 0.64, "largest_move_of_a_slab_atom_Å": 0.43, "poses_and_their_eV_above_it_on_the_structures_mesh": [["Nb to 2 Nb and 5 Si; N to 1 Si (×2)", 0.0], ["Nb to 2 Nb and 5 Si; N to 1 Si (×3)", 0.06], ["Nb to 2 Nb and 4 Si; N to 1 Nb (×2)", 0.54], ["Nb to 2 Nb and 4 Si; N to 1 Nb; N to 1 Si", 0.56]], "structure_Å": "Nb1 0.00 0.00 1.09; C2 -0.03 -0.04 4.13; H3 0.46 0.73 4.76; H4 -0.79 -0.52 4.76; H5 0.73 -0.79 3.86; N6 -0.63 0.56 2.95; C7 -1.61 1.55 3.38; H8 -2.12 2.01 2.52; H9 -1.12 2.36 3.96; H10 -2.37 1.08 4.03; C11 -1.45 -2.67 2.73; H12 -1.20 -2.42 3.77; H13 -1.76 -3.73 2.69; H14 -2.29 -2.05 2.39; N15 -0.27 -2.45 1.86; C16 0.87 -3.24 2.36; H17 0.60 -4.31 2.42; H18 1.73 -3.14 1.68; H19 1.16 -2.90 3.37; C20 2.46 1.75 2.71; H21 2.18 1.52 3.75; H22 1.78 2.53 2.32; H23 3.49 2.14 2.70; N24 2.36 0.54 1.87; C25 3.23 -0.51 2.42; H26 2.92 -0.77 3.45; H27 4.28 -0.17 2.45; H28 3.19 -1.41 1.80; Si(s) -0.20 0.03 -1.59; Nb(s) 0.59 2.57 -0.76; Nb(s) -2.59 -0.92 -0.74; Si(s) 1.61 -1.45 -0.67; Si(s) 2.44 0.93 0.09; Si(s) -0.69 -2.55 0.09; Si(s) -1.78 1.48 0.03"}, "run_times": ["a search for a fragment's poses with the learned potential PET-MAD (144 atoms): 1,359 s on 16 vCPUs (AMD EPYC).", "relaxations with a learned potential, and not DFT (144 atoms): 44 s on one shared H100.", "rev-vdW-DF2 relaxation of a slab, 5 runs (116 to 144 atoms): 73 to 1,273 s each on 16 vCPUs (AMD EPYC, Intel Xeon).", "rev-vdW-DF2 single point on a slab, with a search for lower electronic states, 4 runs (116 to 144 atoms): 48 to 506 s each on 16 vCPUs (AMD EPYC, Intel Xeon).", "r²SCAN+rVV10 single point on a slab, with a search for lower electronic states, 2 runs (116 to 144 atoms): 156 to 573 s each on 16 vCPUs (AMD EPYC, Intel Xeon).", "optB88-vdW single point on a slab, with a search for lower electronic states, 2 runs (116 to 144 atoms): 37 to 54 s each on 16 vCPUs (AMD EPYC).", "RPBE single point on a slab, with a search for lower electronic states, 2 runs (116 to 144 atoms): 37 to 42 s each on 16 vCPUs (AMD EPYC).", "rev-vdW-DF2 force constants of an adsorbate by finite differences in the DFT code, 5 runs (144 atoms): 724 to 1,671 s each on 16 vCPUs (AMD EPYC, Intel Xeon)."]}